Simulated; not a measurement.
{"formula": "CeAg2UO2Se2", "space_group": "P4mm", "property": "plasma frequency and Fermi velocity", "method": {"name": "r²SCAN", "program": "The DFT code and BoltzTraP2 26.3.1", "known_error": "In our tests on 28 metals, its plasma frequencies missed the measured ones by 13% in the median and were mostly too high, most of all in the magnets Fe and FeSn, at 1.7 and 2.6 times the measured."}, "notes": ["BoltzTraP2 interpolated the bands from 961 irreducible k-points. The sums over the Fermi surface are at 300 K, without spin–orbit coupling. The plasma frequency is Drude's, unscreened. All electrons are taken to have one mean free path λ, which isn't calculated. Correlations that make electrons heavier are left out.", "In reality an actinide's 5f bands are much changed by spin–orbit coupling and by correlation, which are left out, so these figures are only a rough guide wherever those bands reach the Fermi level.", "These are the figures of the magnetic order that is given, and can change much with that order.", "Where Ce's 4f states lie at the Fermi level, their correlation can make the real velocity and plasma frequency far lower.", "The remaining notes are on the crystal's structure and ground state.", "r²SCAN leaves the 4f electron of trivalent Ce at the Fermi level, which can make an insulator a metal. A partly filled 4f shell has several states in r²SCAN, and a calculation can end in one that is up to 0.1 eV per atom above the lowest.", "A partly filled 5f shell has several states in r²SCAN, and a calculation can end in one that is up to 0.1 eV per atom above the lowest, with another gap and another ranking of the magnetic orders.", "The ground state's moments on uranium are the spins alone, without the orbital moments that spin–orbit coupling brings. The real moments on uranium, and their order, may be quite different, or they may vanish.", "r²SCAN puts the filled 5f levels of uranium too high and the empty ones too low, which can close a gap, and then makes its magnetic order unreliable.", "r²SCAN can give a metal moments that are too large, or that the real one lacks, and can choose the wrong order."], "caution": "Some of these results are doubtful; see the notes after them.", "values": {"plasma_frequency_eV": 1.13, "rms_fermi_velocity_1e5_m_per_s": 2.07, "resistivity_times_mean_free_path_1e-16_ohm_m2": 88.6, "lowest_plasma_frequency_eV": 0.79, "highest_plasma_frequency_eV": 1.26, "resistivity_times_mean_free_path_along_best_axis_1e-16_ohm_m2": 68.4, "resistivity_times_mean_free_path_along_worst_axis_1e-16_ohm_m2": 217, "spin_polarisation_of_current_percent": 40}, "structure": {"cell": {"a": 4.041, "c": 9.454}, "sites": [["Ag", "2c", 0.5, 0, 0], ["Ce", "1a", 0, 0, 0.3719], ["U", "1b", 0.5, 0.5, 0.6323], ["O", "2c", 0.5, 0, 0.5067], ["Se", "1a", 0, 0, 0.797], ["Se", "1b", 0.5, 0.5, 0.2071]], "relaxed_in": "r²SCAN", "starting_structure": "a calculated one from the Open Quantum Materials Database"}, "ground_state": {"method": "r²SCAN", "program": "dft", "energy_above_hull_meV_per_atom": 114, "magnetic_order": "ferromagnetic", "kind_of_order_is_decided_in_this_method": false}, "notes_on_the_results": {"notes": ["The plasma frequency is 1.26 eV in the ab plane and 0.79 along c, with a root mean square of 1.13.", "The resistivity times λ is 68.4 × 10⁻¹⁶ Ω m² in the ab plane and 217 along c, with a harmonic mean of 88.6.", "The mean plasma frequency is 0.94 eV for the majority spin and 0.62 eV for the minority spin, which add in squares. In these sums the two spins have 0.20 and 0.02 states per eV and atom, with root-mean-square velocities of 1.81 and 3.99 × 10⁵ m/s. With one relaxation time, the current's spin polarisation is 40%, in favour of the majority spin.", "In this method it has few carriers, whose number rests on a slight overlap of the bands, so these figures are only rough.", "The remaining notes are on the crystal's structure and ground state.", "The magnetic order is undecided, since an order that lay near or below parallel spins in rougher runs has no final run on this structure.", "A distortion to a lower symmetry strains the crystal by up to 0.3% and shifts atoms by up to 0.02 Å, which is averaged out in the structure that is given.", "Spin–orbit coupling takes the ground state's density of states at the Fermi level from 0.24 to 0.13 per eV per atom."]}, "run_times": {"this_property": ["r²SCAN single point with band energies, 5 runs (8 atoms, 576 k-points, spin-polarised): from 7.5 min (bands at 140 k-points) to 11 min (bands at 320 k-points) on 16 vCPUs (Intel Xeon), summing to 46 min.", "BoltzTraP2, band interpolation and Boltzmann transport, 3 runs (8 atoms, 8 bands): from 5 s (140 irreducible k-points) to 7 s (961 irreducible k-points) on 4 vCPUs (AMD EPYC), summing to 18 s.", "Together these used 12 vCPU-hours."]}}